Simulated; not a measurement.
{"formula": "Hf5Al3N", "space_group": "P6_3/mcm", "property": "vacancy", "of": {"defect": "Hf vacancy", "site": ["Hf", "4d", "1/3", "2/3", 0], "charge": 0}, "method": {"name": "r²SCAN supercell, relaxed in a fixed cell", "program": "dft", "known_error": "In 25 pure metals the vacancy's energy was 0.3 eV from the measured one on average and up to 1.1 eV off; no alloy or metallic compound was checked, and of magnetic compounds only two oxides, whose O vacancies were 0.3 and 0.9 eV too high."}, "notes": ["It is in a supercell of 54 atoms that repeats every 9.8 Å.", "Its cell was run without spin, so no moment was looked for.", "In the compound the chemical potential of Hf is at most its element's, and wherever it is lower, the vacancy costs less by as much.", "An element's sites are numbered in the order in which the structure lists them.", "The values leave out spin–orbit coupling."], "values": {"formation_energy_with_its_atom_put_in_its_element_eV": 2.44, "the_same_with_no_atom_moved_eV": 2.99, "element_as": "hcp Hf (space group P6_3/mmc)", "change_of_net_moment_muB": null}, "structure": {"cell": {"a": 8.053, "c": 5.651}, "sites": [["Hf", "4d", "1/3", "2/3", 0], ["Hf", "6g", 0.225, 0, 0.25], ["Al", "6g", 0.5962, 0, 0.25], ["N", "2b", 0, 0, 0]], "relaxed_in": "r²SCAN", "starting_structure": "a calculated one from the Materials Project"}, "ground_state": {"method": "r²SCAN", "program": "dft", "energy_above_hull_meV_per_atom": 50, "magnetic_order": "none"}, "notes_on_the_results": {"notes": ["Of the sites that DFT relaxed, the cheapest is Hf1.", "Relaxing moves the nearest atoms: 2 Hf by 0.18 Å inwards on average; 6 Al by 0.10 Å inwards on average.", "A learned potential (PET-OMat) finds the crystal itself ready to distort, which may be its own error, so DFT started from the undistorted crystal. Other minima weren't looked for, and one may be lower. Also relaxed: Hf2, 1.96 eV higher (its largest move is Al's 0.30 Å and its shortest new contact is Al–Al at 2.77 Å). That comparison is only on the relaxation's coarser k-points."]}, "run_times": {"this_property": ["The learned potential PET-OMat, relaxations of a supercell with a vacancy (53 atoms, 2 defect positions): 53 s on 16 vCPUs (AMD EPYC).", "r²SCAN relaxation in a fixed cell, 3 runs (3×3×3 k-mesh): from 59 s (54 atoms, 5 steps) to 2.6 min (53 atoms, 9 steps) on 16 vCPUs (AMD EPYC), summing to 4.8 min.", "r²SCAN single point, 3 runs: from 31 s (53 atoms, 3×3×3 k-mesh) to 2.4 min (53 atoms, 175 k-points) on 16 vCPUs (AMD EPYC), summing to 5.3 min.", "r²SCAN single point (18 atoms, 81 k-points): 13 s on 4 vCPUs (AMD EPYC).", "Together these used 2.9 vCPU-hours.", "Its runs, timed or not, include those on the perfect crystal, but not any shared ones behind its element's energy."]}}